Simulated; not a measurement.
{"formula": "BiOCl", "space_group": "P4/nmm", "property": "the electronic and static permittivities, Born charges and optical vibrations at Γ", "method": {"name": "the dielectric response, starting from the crystal as relaxed in revPBE", "program": "our DFT code", "run_in": "revPBE", "as_run": ["Our DFT code calculated the response to a field and the vibrations at Γ by perturbation theory in revPBE, for the relaxed crystal."], "by_quantity": ["birefringence: revPBE, of the electrons alone, at long wavelengths; in size", "refractive index: revPBE, of the electrons alone, at long wavelengths"], "in_general": "Perturbation theory gives the electronic permittivity and, except in most magnets, the Born charges. Where it can't take the ground state's functional, another stands in. Harmonic vibrations give the ions' part. Against measurements, r²SCAN's electronic permittivity was typically 5% off (HSE06's 2%), at worst 31% high or 66% low, and the top frequency 3%. Across 120 crystals, r²SCAN's static permittivity was typically 4% off below 20, and 21% above. Our DFT code gives the electrons' response and force constants. A repeat uses VASP. Our own scripts take slopes where runs give only forces or Berry phases, impose symmetry and sum rules, find the modes, and apply Gonze and Lee's formulas."}, "notes": ["Our DFT code calculated the response to a field and the vibrations at Γ by perturbation theory in revPBE, for the relaxed crystal."], "caution": "Some of these results are doubtful; see the notes after them.", "values": {"electronic_permittivity": 4.24, "static_permittivity": 84.2, "refractive_index": 2.059, "birefringence": 0.654, "lowest_optical_vibration_at_Γ_in_cm⁻¹": 45, "highest_vibration_at_Γ_without_the_longitudinal_shift_in_cm⁻¹": 484, "highest_vibration_at_Γ_with_the_longitudinal_shift_in_cm⁻¹": 503}, "structure": {"origin_choice": 2, "cell": {"a": 3.925, "c": 10.138}, "sites": [["Bi", "2c", 0.25, 0.25, 0.1267], ["O", "2a", 0.75, 0.25, 0], ["Cl", "2c", 0.25, 0.25, 0.7312]], "relaxed_in": "revPBE", "starting_structure": "a measured one from the Crystallography Open Database"}, "notes_on_the_results": {"notes": ["Electronic permittivity ε∞, with the ions held: 5.08 in the plane of a and b and 2.56 along c, with a mean of 4.24. Well below the gap and above the vibrations, the mean gives a refractive index of 2.059, and the birefringence is 0.654, with the lower index for a field along c.", "Born charges in e, as means over directions: Bi +4.16 (principal values +1.71, +5.39 and +5.39), O −2.53 (principal values −3.27, −3.27 and −1.05), Cl −1.63 (principal values −2.11, −2.11 and −0.66).", "Static permittivity, with the ions free and the cell held: 125 in the plane of a and b and 3.28 along c, with a mean of 84.2. Of the 80.0 that the ions add to the mean, 76.4 comes from the vibration at 45 cm⁻¹ (kinetic energy 80% Cl and 17% Bi). The polar vibrations' mean frequency, weighted by what each adds and taken over inverse squares, is 46 cm⁻¹.", "Optical vibrations at Γ, without the longitudinal shift, in cm⁻¹: 45* (×2), 48 (×2), 88 (×2), 126, 151*, 177, 266* (×2), 369, 427 (×2), 484*. Those marked * are infrared-active. The lowest one's kinetic energy is 80% Cl and 17% Bi, and the highest one's 94% O. With the field that a long polar wave brings, the highest frequency in any direction is 503 cm⁻¹."], "on_the_method": {"caveats": ["Its layers, chains or molecules are all but unbound in this functional, so its volume probably depends on where the relaxation stopped."]}}, "run_times": {"this_calculation": ["Our DFT code, revPBE DFPT Γ-point phonons, permittivity and Born charges with their ground state (6 atoms, 64 k-points, 64-point k-mesh for the field's response in a reduced basis): 83 s on 4 vCPUs (Intel Xeon).", "Our DFT code, revPBE DFPT Γ-point phonons with their ground state (6 atoms, 256 k-points): 19 s on 16 vCPUs (AMD EPYC).", "Together these used 11 vCPU-minutes."]}}